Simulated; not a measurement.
{"title": "Infrared bands before and after a step. Dissociative adsorption, on bare GaAs(110): SiMe₃(NMe₂) dissociates at its bond to NMe₂", "sort": "dissociative adsorption", "process": "Steps of this sort occur in an inhibitor's adsorption for area-selective deposition. These molecules and this surface are one of many combinations that were calculated for comparison, and need not be a working process.", "equation": "SiMe₃(NMe₂) → SiMe₃* + NMe₂*", "notation": "A star marks what is bound to the surface. Me is methyl and NMe₂ is dimethylamido.", "surface": "bare GaAs(110)", "molecules": ["SiMe₃(NMe₂), (dimethylamino)trimethylsilane (DMATMS)"], "series": [{"series": "on several surfaces: SiMe₃(NMe₂) dissociates at its bond to NMe₂", "what_changes": "the surface", "here": "bare GaAs(110)"}], "method": {"structures": "The slab was cut from the bulk crystal, with 5 atomic layers and a bare, relaxed back. The lowest 2 are held. The cell has r²SCAN+rVV10's own lattice constants. A learned potential (or in a few steps a rule) proposed the step's product, and r²SCAN+rVV10 in our DFT code relaxed it and the surface before the step. Lower forms may exist. The periodic cell is 11.98 by 11.30 Å at 90°, with about 10 Å of vacuum along z. For this record each method relaxed all but the 24 held atoms again, in that same cell, by our quasi-Newton optimiser on VASP's forces, to 0.015 eV/Å unless a doubt says otherwise.", "dft": "Plane-wave PAW DFT in VASP 6.6.1, with a cutoff of 520 eV, a 2×2 mesh of k-points shifted from Γ by 0.5 and 0.5 of a step, Gaussian smearing of 0.01 eV, a dipole correction, and no spin unless a note says so. The slab's As has no semicore shells, but for some or all of the atoms that move. A value is r²SCAN+rVV10's unless it names another method.", "vibrations": "Each method's force constants are from central differences of its forces, at ±0.03 Å, or ±0.015 Å for an H on C, N, O, F or another H. Only the atoms whose positions are listed move: the added and the reacting groups, some other groups whose bond to H the step stretches, shortens or turns, and some of the atoms that hold them. The others are held in place, and atoms that a translation of the slab relates share their constants.", "bands": "A band gathers nearby modes with one assignment, and gives their summed intensity and their mean wavenumber, weighted by the intensities of r²SCAN+rVV10's modes. Another method's modes, and those with every moving H replaced by D, are matched by overlap, and left out where that is poor. Modes under 300 cm⁻¹ aren't given, nor the slab's own, nor most that are dark because like groups move out of phase. A band's coupling is the kinetic energy that the held neighbours would have as free masses, as a share of its own. It's stated from 4%, where the band is less sure, and the band is left out from 8%, or from 30% for a ligand's own motion. Some that are given still lie among the slab's own phonons, and would mix with them.", "assignments": "Our code makes the assignments, by each bond's share of the potential energy and the bends' kinetic energies. Shares are rough for bends, and for bonds in a ring or a bridge, so a name with a share under half is unsure too. “On” lists a group's bonded neighbours, and a dash says nothing of a bond's order. Symmetric and antisymmetric compare a bridge's bonds to like atoms, and otherwise the like bonds of the atom that is named first. A skeletal bend changes the directions of the named atom's bonds to heavy atoms. Its share is scaled down above 1100 cm⁻¹, where such motion is mostly recoil. A force constant is the Cartesian one between the bond's two atoms, along the bond, and not a valence one.", "intensities": "An intensity is the usual double-harmonic one, per mole of cells, for only the named directions of the field. The normal one is from the slope of the whole cell's dipole, so it includes the slab's screening, and is that for a field in the vacuum. That slope is found from the forces in fields of ±0.1 V/Å. The in-plane one sums both directions, from PBEsol's Born charges by perturbation theory, with no dipole correction. These are rough on so few k-points, and what their sum misses zero by is taken off the slab's own heavy atoms. ", "anharmonicity": "“With anharmonicity” is an estimate for stretches of H, which takes each bond as a Morse oscillator whose exponent is from DFT's forces at ±0.06 Å, with one exponent for all of a carbon's H. It's rough for hydrogen-bonded groups."}, "known_errors": ["Against 31 measured bands of groups on semiconductors, r²SCAN+rVV10's wavenumbers (with anharmonicity for stretches of H, and otherwise harmonic) are a median 0.6% off, or 12 cm⁻¹, with 12 too high. 30 are within 6%, and the worst is 7% off. Of 23 differences of 20 cm⁻¹ or more between like bands, 23 have the right sign, and their median error is 30%. That passed our marks, which were a median of 2.5%, nine in ten within 6%, four signs in five, and differences to 50%.", "Intensities weren't checked on surfaces. In 21 measured bands of 8 small gases, r²SCAN+rVV10's are a median 18% off, and lie between 0.7 and 1.6 times the measured ones, which are themselves unsure by 10 to 20%.", "On 10 structures, letting one more shell of atoms move moved the bands above 1200 cm⁻¹ by a median of under 0.1% (at most 0.9%), and moved or split the lower ones by a median 0.7% (at most 7.4%). The former's intensities of over 10 km/mol changed by a median of under 1% (at most 87%).", "On 10 structures, a cutoff of 800 eV with finer grids (or on a metal a finer k-mesh and semicore shells) moved the bands above 1200 cm⁻¹ by a median 0.4% (at most 0.9%), and moved or split the lower ones by a median 0.2% (at most 2.1%). The former's intensities of over 10 km/mol changed by a median 3% (at most 25%).", "Wavenumbers are unscaled, and are for this one structure at rest, with its periodic images moving in phase. Overtones, Fermi resonances, line widths, temperature, other conformers and sites, and coupling to groups that are held are all left out."], "after_the_step": {"moving_atoms": "GaSiAsC₅H₁₅N", "modes_given": "49 of 72", "bands": [{"assignment": "antisymmetric C–H stretch of CH₃ on Si", "at": "C62 C66 C70", "modes": 6, "harmonic_per_cm": {"r²SCAN+rVV10": 3088, "rev-vdW-DF2": 3002, "PBEsol": 3024}, "range_per_cm": [3070, 3124], "by_field_per_cm": {"normal": 3082, "in_plane": 3092}, "with_anharmonicity_per_cm": 2959, "harmonic_with_D_per_cm": 2284, "normal_intensity_km_per_mol": {"r²SCAN+rVV10": 13, "rev-vdW-DF2": 12, "PBEsol": 5.7}, "in_plane_intensity_km_per_mol": {"PBEsol": 14}, "bond_Å": {"r²SCAN+rVV10": 1.094, "rev-vdW-DF2": 1.103, "PBEsol": 1.104}, "force_constant_eV_per_Å2": 30.0}, {"assignment": "antisymmetric C–H stretch of CH₃ on N", "at": "C74 C76", "modes": 2, "harmonic_per_cm": {"r²SCAN+rVV10": 3058, "rev-vdW-DF2": 2977, "PBEsol": 2980}, "range_per_cm": [3053, 3061], "with_anharmonicity_per_cm": 2927, "harmonic_with_D_per_cm": 2262, "normal_intensity_km_per_mol": {"r²SCAN+rVV10": 6.6, "rev-vdW-DF2": 4.9, "PBEsol": 5.2}, "in_plane_intensity_km_per_mol": {"PBEsol": 46}, "bond_Å": {"r²SCAN+rVV10": 1.095, "rev-vdW-DF2": 1.103, "PBEsol": 1.106}, "force_constant_eV_per_Å2": 28.9}, {"assignment": "symmetric C–H stretch of CH₃ on Si", "at": "C62 C66 C70", "modes": 3, "harmonic_per_cm": {"r²SCAN+rVV10": 2991, "rev-vdW-DF2": 2912, "PBEsol": 2912}, "range_per_cm": [2985, 3010], "with_anharmonicity_per_cm": 2862, "harmonic_with_D_per_cm": 2147, "normal_intensity_km_per_mol": {"r²SCAN+rVV10": 3.4, "rev-vdW-DF2": 4.0, "PBEsol": 2.6}, "in_plane_intensity_km_per_mol": {"PBEsol": 46}, "bond_Å": {"r²SCAN+rVV10": 1.095, "rev-vdW-DF2": 1.103, "PBEsol": 1.105}, "force_constant_eV_per_Å2": 29.8}, {"assignment": "antisymmetric C–H stretch of CH₃ on N", "at": "C74 C76", "modes": 2, "harmonic_per_cm": {"r²SCAN+rVV10": 2950, "rev-vdW-DF2": 2862, "PBEsol": 2874}, "range_per_cm": [2948, 2968], "with_anharmonicity_per_cm": 2819, "harmonic_with_D_per_cm": 2183, "normal_intensity_km_per_mol": {"r²SCAN+rVV10": 62, "rev-vdW-DF2": 69, "PBEsol": 62}, "in_plane_intensity_km_per_mol": {"PBEsol": 120}, "bond_Å": {"r²SCAN+rVV10": 1.102, "rev-vdW-DF2": 1.112, "PBEsol": 1.113}, "force_constant_eV_per_Å2": 27.0}, {"assignment": "symmetric C–H stretch of CH₃ on N", "at": "C74 C76", "modes": 2, "harmonic_per_cm": {"r²SCAN+rVV10": 2917, "rev-vdW-DF2": 2835, "PBEsol": 2838}, "range_per_cm": [2913, 2923], "by_field_per_cm": {"normal": 2922, "in_plane": 2917}, "with_anharmonicity_per_cm": 2786, "harmonic_with_D_per_cm": 2096, "normal_intensity_km_per_mol": {"r²SCAN+rVV10": 26, "rev-vdW-DF2": 21, "PBEsol": 18}, "in_plane_intensity_km_per_mol": {"PBEsol": 450}, "bond_Å": {"r²SCAN+rVV10": 1.102, "rev-vdW-DF2": 1.112, "PBEsol": 1.114}, "force_constant_eV_per_Å2": 26.9}, {"assignment": "antisymmetric deformation of CH₃ on N", "at": "C74 C76", "modes": 3, "harmonic_per_cm": {"r²SCAN+rVV10": 1492, "rev-vdW-DF2": 1445, "PBEsol": 1422}, "range_per_cm": [1462, 1503], "harmonic_with_D_per_cm": 1071, "normal_intensity_km_per_mol": {"r²SCAN+rVV10": 2.4, "rev-vdW-DF2": 2.0, "PBEsol": 2.9}, "in_plane_intensity_km_per_mol": {"PBEsol": 68}}, {"assignment": "antisymmetric deformation of CH₃ on Si", "at": "C62 C66 C70", "share_percent": 78, "mixed_with": "antisymmetric deformation of CH₃ on N (13%); umbrella of CH₃ on N (8%)", "modes": 7, "harmonic_per_cm": {"r²SCAN+rVV10": 1432, "rev-vdW-DF2": 1393, "PBEsol": 1366}, "range_per_cm": [1417, 1454], "harmonic_with_D_per_cm": 1033, "normal_intensity_km_per_mol": {"r²SCAN+rVV10": 4.6, "rev-vdW-DF2": 5.8, "PBEsol": 5.0}, "in_plane_intensity_km_per_mol": {"PBEsol": 120}}, {"assignment": "umbrella of CH₃ on N", "at": "C74 C76", "share_percent": 73, "mixed_with": "antisymmetric deformation of CH₃ on Si (20%)", "modes": 2, "harmonic_per_cm": {"r²SCAN+rVV10": 1430, "rev-vdW-DF2": 1391, "PBEsol": 1364}, "range_per_cm": [1419, 1443], "harmonic_with_D_per_cm": 1072, "normal_intensity_km_per_mol": {"r²SCAN+rVV10": 2.9, "rev-vdW-DF2": 1.8, "PBEsol": 2.1}, "in_plane_intensity_km_per_mol": {"PBEsol": 9.9}}, {"assignment": "rock of CH₃ on N", "at": "C74 C76", "share_percent": 58, "mixed_with": "umbrella of CH₃ on Si (15%)", "modes": 1, "harmonic_per_cm": {"r²SCAN+rVV10": 1265, "rev-vdW-DF2": 1226, "PBEsol": 1219}, "normal_intensity_km_per_mol": {"r²SCAN+rVV10": 5.5, "rev-vdW-DF2": 2.1, "PBEsol": 1.8}, "in_plane_intensity_km_per_mol": {"PBEsol": 58}}, {"assignment": "umbrella of CH₃ on Si", "at": "C62 C66 C70", "modes": 3, "harmonic_per_cm": {"r²SCAN+rVV10": 1240, "rev-vdW-DF2": 1212, "PBEsol": 1182}, "range_per_cm": [1235, 1260], "by_field_per_cm": {"normal": 1248, "in_plane": 1240}, "harmonic_with_D_per_cm": 982, "normal_intensity_km_per_mol": {"r²SCAN+rVV10": 5.5, "rev-vdW-DF2": 6.7, "PBEsol": 8.8}, "in_plane_intensity_km_per_mol": {"PBEsol": 80}}, {"assignment": "antisymmetric N–C stretch of CH₃ on N", "at": "C74 C76", "modes": 1, "harmonic_per_cm": {"r²SCAN+rVV10": 1194, "rev-vdW-DF2": 1170, "PBEsol": 1201}, "harmonic_with_D_per_cm": 1189, "normal_intensity_km_per_mol": {"r²SCAN+rVV10": 0.5, "rev-vdW-DF2": 0.3, "PBEsol": 0.7}, "in_plane_intensity_km_per_mol": {"PBEsol": 190}, "bond_Å": {"r²SCAN+rVV10": 1.444, "rev-vdW-DF2": 1.447, "PBEsol": 1.438}, "force_constant_eV_per_Å2": 21.1}, {"assignment": "rock of CH₃ on N", "at": "C74 C76", "modes": 3, "harmonic_per_cm": {"r²SCAN+rVV10": 1107, "rev-vdW-DF2": 1073, "PBEsol": 1061}, "range_per_cm": [1076, 1141], "harmonic_with_D_per_cm": 865, "normal_intensity_km_per_mol": {"r²SCAN+rVV10": 1.6, "rev-vdW-DF2": 1.3, "PBEsol": 2.1}, "in_plane_intensity_km_per_mol": {"PBEsol": 16}}, {"assignment": "symmetric N–C stretch of CH₃ on N", "at": "C74 C76", "share_percent": 76, "modes": 1, "harmonic_per_cm": {"r²SCAN+rVV10": 977, "rev-vdW-DF2": 951, "PBEsol": 970}, "harmonic_with_D_per_cm": 836, "normal_intensity_km_per_mol": {"r²SCAN+rVV10": 18, "rev-vdW-DF2": 17, "PBEsol": 14}, "in_plane_intensity_km_per_mol": {"PBEsol": 87}, "bond_Å": {"r²SCAN+rVV10": 1.445, "rev-vdW-DF2": 1.448, "PBEsol": 1.439}, "force_constant_eV_per_Å2": 21.0}, {"assignment": "rock of CH₃ on Si", "at": "C62 C66 C70", "modes": 3, "harmonic_per_cm": {"r²SCAN+rVV10": 846, "rev-vdW-DF2": 827, "PBEsol": 814}, "range_per_cm": [837, 874], "by_field_per_cm": {"normal": 841, "in_plane": 847}, "harmonic_with_D_per_cm": 703, "normal_intensity_km_per_mol": {"r²SCAN+rVV10": 51, "rev-vdW-DF2": 44, "PBEsol": 48}, "in_plane_intensity_km_per_mol": {"PBEsol": 410}}, {"assignment": "rock of CH₃ on Si", "at": "C62 C66 C70", "share_percent": 45, "mixed_with": "antisymmetric Si–C stretch of CH₃ on Si (43%)", "modes": 2, "harmonic_per_cm": {"r²SCAN+rVV10": 751, "rev-vdW-DF2": 734, "PBEsol": 731}, "range_per_cm": [750, 756], "harmonic_with_D_per_cm": 628, "normal_intensity_km_per_mol": {"r²SCAN+rVV10": 1.6, "rev-vdW-DF2": 1.3, "PBEsol": 0.9}, "in_plane_intensity_km_per_mol": {"PBEsol": 24}}, {"assignment": "rock of CH₃ on Si", "at": "C62 C66 C70", "share_percent": 66, "mixed_with": "antisymmetric Si–C stretch of CH₃ on Si (29%)", "modes": 3, "harmonic_per_cm": {"r²SCAN+rVV10": 690, "rev-vdW-DF2": 672, "PBEsol": 666}, "range_per_cm": [681, 703], "harmonic_with_D_per_cm": 540, "normal_intensity_km_per_mol": {"r²SCAN+rVV10": 0.4, "rev-vdW-DF2": 0.5, "PBEsol": 0.2}, "in_plane_intensity_km_per_mol": {"PBEsol": 22}}, {"assignment": "symmetric Si–C stretch of CH₃ on Si", "at": "C62 C66 C70", "modes": 1, "harmonic_per_cm": {"r²SCAN+rVV10": 625, "rev-vdW-DF2": 608, "PBEsol": 614}, "harmonic_with_D_per_cm": 560, "normal_intensity_km_per_mol": {"r²SCAN+rVV10": 3.8, "rev-vdW-DF2": 4.0, "PBEsol": 3.4}, "in_plane_intensity_km_per_mol": {"PBEsol": 27}, "bond_Å": {"r²SCAN+rVV10": 1.866, "rev-vdW-DF2": 1.878, "PBEsol": 1.87}, "force_constant_eV_per_Å2": 14.6}, {"assignment": "Ga–N stretch of N on two C and Ga", "at": "N75", "share_percent": 50, "mixed_with": "skeletal bend at N on two C and Ga (17%)", "modes": 1, "harmonic_per_cm": {"r²SCAN+rVV10": 540, "rev-vdW-DF2": 519, "PBEsol": 521}, "harmonic_with_D_per_cm": 483, "normal_intensity_km_per_mol": {"r²SCAN+rVV10": 2.8, "rev-vdW-DF2": 2.2, "PBEsol": 2.4}, "in_plane_intensity_km_per_mol": {"PBEsol": 10}, "bond_Å": {"r²SCAN+rVV10": 1.873, "rev-vdW-DF2": 1.887, "PBEsol": 1.869}, "force_constant_eV_per_Å2": 14.1}, {"assignment": "As–Si stretch of Si on As and three C", "at": "Si61", "share_percent": 68, "modes": 1, "harmonic_per_cm": {"r²SCAN+rVV10": 337, "rev-vdW-DF2": 323, "PBEsol": 325}, "harmonic_with_D_per_cm": 317, "normal_intensity_km_per_mol": {"r²SCAN+rVV10": 7.8, "rev-vdW-DF2": 7.5, "PBEsol": 5.6}, "in_plane_intensity_km_per_mol": {"PBEsol": 13}, "bond_Å": {"r²SCAN+rVV10": 2.382, "rev-vdW-DF2": 2.403, "PBEsol": 2.391}, "force_constant_eV_per_Å2": 7.0}, {"assignment": "Ga–N stretch of N on two C and Ga", "at": "N75", "share_percent": 35, "mixed_with": "motion of the slab's own bonds (31%); skeletal bend at N on two C and Ga (20%)", "modes": 1, "harmonic_per_cm": {"r²SCAN+rVV10": 329, "rev-vdW-DF2": 319, "PBEsol": 316}, "harmonic_with_D_per_cm": 291, "normal_intensity_km_per_mol": {"r²SCAN+rVV10": 1.0, "rev-vdW-DF2": 0.0, "PBEsol": 0.8}, "in_plane_intensity_km_per_mol": {"PBEsol": 3.9}, "bond_Å": {"r²SCAN+rVV10": 1.873, "rev-vdW-DF2": 1.887, "PBEsol": 1.869}, "force_constant_eV_per_Å2": 14.1}, {"assignment": "torsion of CH₃ on N", "at": "C76", "modes": 1, "harmonic_per_cm": {"r²SCAN+rVV10": 323, "rev-vdW-DF2": 305, "PBEsol": 288}, "harmonic_with_D_per_cm": 241, "normal_intensity_km_per_mol": {"r²SCAN+rVV10": 0.1, "rev-vdW-DF2": 0.4, "PBEsol": 0.5}, "in_plane_intensity_km_per_mol": {"PBEsol": 12}, "lower_modes": "Most of the intensity with this assignment is in modes under 300 cm⁻¹, which aren't given, if all three directions of the field are summed."}], "agreement": "rev-vdW-DF2's wavenumbers lie a mean 3.0% below r²SCAN+rVV10's, and it agrees on the order of 31 of 31 pairs of bands 20 to 200 cm⁻¹ apart. PBEsol's wavenumbers lie a mean 3.5% below r²SCAN+rVV10's, and it agrees on the order of 30 of 31 pairs of bands 20 to 200 cm⁻¹ apart.", "positions_Å": "Ga50 4.25 5.72 13.14; As60 2.05 6.99 12.99; Si61 1.77 8.14 15.06; C62 3.45 8.74 15.59; H63 3.90 9.40 14.85; H64 3.36 9.30 16.53; H65 4.13 7.90 15.75; C66 0.60 9.58 14.89; H67 0.37 10.00 15.88; H68 -0.35 9.30 14.41; H69 1.09 10.37 14.31; C70 1.08 6.90 16.27; H71 0.10 6.52 15.96; H72 0.95 7.38 17.25; H73 1.75 6.05 16.40; C74 5.42 4.81 15.63; N75 4.20 4.99 14.87; C76 3.19 4.06 15.29; H77 6.18 5.53 15.34; H78 5.85 3.80 15.51; H79 5.22 4.96 16.70; H80 2.26 4.21 14.73; H81 2.97 4.19 16.36; H82 3.49 3.01 15.15"}, "difference_spectrum": {"about": "r²SCAN+rVV10's harmonic spectrum of the moving groups alone, after the step less before, for a field along the normal, with Gaussian lines 20 cm⁻¹ wide at half height. These are its largest peaks above 1030 cm⁻¹ that come from the bands given, each as the km/mol of one line of the same height. A band that only shifts makes a loss beside a gain, though one of the two can be too low or too weak to be listed. Gases aren't included. Nor are any groups that were held, whose intensities can change by as much or more, as an adsorbate screens or turns them.", "peaks": [{"per_cm": 3081, "gain": 10, "mostly": "antisymmetric C–H stretch of CH₃ on Si"}, {"per_cm": 3010, "gain": 3.3, "mostly": "symmetric C–H stretch of CH₃ on Si"}, {"per_cm": 2948, "gain": 46, "mostly": "antisymmetric C–H stretch of CH₃ on N"}, {"per_cm": 2923, "gain": 25, "mostly": "symmetric C–H stretch of CH₃ on N"}, {"per_cm": 1433, "gain": 4.8, "mostly": "antisymmetric deformation of CH₃ on Si"}, {"per_cm": 1262, "gain": 7.9, "mostly": "rock of CH₃ on N"}, {"per_cm": 1141, "gain": 1.5, "mostly": "rock of CH₃ on N"}]}, "notes": ["No bands were calculated before the step, where the reacting site has only bare atoms."], "run_times": ["r²SCAN+rVV10 relaxation in VASP, after a rough warm-up in PBEsol (82 atoms): 2,197 s on 32 vCPUs (AMD EPYC).", "r²SCAN+rVV10 force constants and dipole derivatives by finite differences in VASP, after a rough warm-up in PBEsol, 7 runs (82 atoms): 3,539 to 12,623 s each on 32 vCPUs (AMD EPYC).", "r²SCAN+rVV10 forces in two fields along the normal in VASP, after a rough warm-up in PBEsol (82 atoms): 1,627 s on 32 vCPUs (AMD EPYC).", "rev-vdW-DF2 relaxation in VASP, after a rough warm-up in PBEsol (82 atoms): 2,208 s on 16 vCPUs (Intel Xeon).", "rev-vdW-DF2 force constants and dipole derivatives by finite differences in VASP, after a rough warm-up in PBEsol, 4 runs (82 atoms): 9,414 to 15,171 s each on 16 vCPUs (AMD EPYC, Intel Xeon).", "rev-vdW-DF2 forces in two fields along the normal in VASP, after a rough warm-up in PBEsol (82 atoms): 1,337 s on 16 vCPUs (AMD EPYC).", "PBEsol relaxation in VASP, after a rough warm-up in PBEsol (82 atoms): 1,565 s on 16 vCPUs (AMD EPYC).", "PBEsol force constants and dipole derivatives by finite differences in VASP, after a rough warm-up in PBEsol, 4 runs (82 atoms): 5,525 to 9,596 s each on 16 vCPUs (AMD EPYC, Intel Xeon).", "PBEsol Born charges by perturbation theory in VASP, after a rough warm-up in PBEsol (82 atoms): 27,545 s on 16 vCPUs (AMD EPYC).", "PBEsol forces in two fields along the normal in VASP, after a rough warm-up in PBEsol (82 atoms): 1,066 s on 16 vCPUs (AMD EPYC)."]}